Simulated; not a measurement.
{"formula": "Hf2ON2", "space_group": "P1", "property": "point defect", "of": {"defect": "Al on Hf's site", "site": ["Hf", "1a", 0.5329, 0.755, 0.7152]}, "method": {"name": "r²SCAN supercell at one k-point, searched from several starting structures in PBEsol, corrected for its size, and set against HSE06's band edges", "program": "VASP 6.6.1, with our DFT code for the band edges and the permittivity, and pydefect 0.10.1 for the correction", "known_error": "Twenty-four acceptors' levels were 0.26 eV from measured ones on average, and mostly too deep; formation energies were 0.5 eV off for Schottky and Frenkel pairs, nearly all in halides, and a like calculation of neutral oxygen vacancies was 0.8 eV off."}, "notes": ["N₂ and O₂ are taken as no richer than at 1000 K and 1 bar, and all else is at 0 K.", "The remaining notes are on the crystal's structure and ground state.", "The gap in r²SCAN is typically 20 to 30% too narrow, by our tests."], "caution": "Some of these results are doubtful; see the notes after them.", "values": {"host_band_gap_eV": 3.17, "stable_charges": [-1], "further_charges_may_be_stable": true, "transition_levels": [], "formation_energy_with_fermi_level_at_valence_band_top_eV": {"-1": 3.89}, "formation_energy_with_fermi_level_in_mid_gap_eV": 2.3, "growth_for_these_energies": {"favours_the_defect": "most", "chemical_potentials_from_elements_at_0_K_eV": {"Al": -2.23, "Hf": -3.0}, "in_equilibrium_with": ["N₂ gas at 1000 K and 1 bar", "solid Hf₃O₃N₂ from our own calculations", "solid AlN from the Materials Project"]}}, "structure": {"cell": {"a": 8.689, "b": 8.705, "c": 8.704, "alpha": 109.6, "beta": 109.45, "gamma": 109.24}, "sites": [["Hf", "1a", 0, 0, 0], ["Hf", "1a", 0.0036, 0.509, 0.5024], ["Hf", "1a", 0.0485, 0.2622, 0.7332], ["Hf", "1a", 0.2193, 0.4714, 0.1884], ["Hf", "1a", 0.2426, 0.21, 0.4716], ["Hf", "1a", 0.2614, 0.7278, 0.9696], ["Hf", "1a", 0.2842, 0.9717, 0.7633], ["Hf", "1a", 0.4716, 0.1842, 0.2251], ["Hf", "1a", 0.4976, 0.427, 0.9391], ["Hf", "1a", 0.5028, 0.9376, 0.4332], ["Hf", "1a", 0.5329, 0.755, 0.7152], ["Hf", "1a", 0.7135, 0.4679, 0.6879], ["Hf", "1a", 0.7543, 0.712, 0.4826], ["Hf", "1a", 0.7638, 0.2411, 0.983], ["Hf", "1a", 0.7929, 0.9817, 0.2628], ["Hf", "1a", 0.966, 0.6921, 0.2267], ["O", "1a", 0.2181, 0.737, 0.2147], ["O", "1a", 0.2675, 0.2728, 0.2509], ["O", "1a", 0.4764, 0.4942, 0.7071], ["O", "1a", 0.5198, 0.995, 0.7045], ["O", "1a", 0.7063, 0.6915, 0.2039], ["O", "1a", 0.7351, 0.9845, 0.0087], ["O", "1a", 0.7841, 0.9939, 0.5165], ["O", "1a", 0.9798, 0.4867, 0.7519], ["N", "1a", 0.0088, 0.2545, 0.4631], ["N", "1a", 0.023, 0.7732, 0.5079], ["N", "1a", 0.0232, 0.9498, 0.2317], ["N", "1a", 0.2067, 0.9504, 0.9643], ["N", "1a", 0.2442, 0.1803, 0.7019], ["N", "1a", 0.2885, 0.71, 0.7361], ["N", "1a", 0.2988, 0.4987, 0.9874], ["N", "1a", 0.4777, 0.6789, 0.4401], ["N", "1a", 0.4879, 0.1847, 0.4888], ["N", "1a", 0.5248, 0.9567, 0.2013], ["N", "1a", 0.5279, 0.2348, 0.0209], ["N", "1a", 0.7202, 0.4496, 0.4306], ["N", "1a", 0.7634, 0.4649, 0.9413], ["N", "1a", 0.7921, 0.7531, 0.7483], ["N", "1a", 0.9758, 0.2032, 0.9232], ["N", "1a", 0.9959, 0.4529, 0.2464]], "relaxed_in": "r²SCAN", "starting_structure": "a calculated one from the Materials Project"}, "ground_state": {"method": "r²SCAN", "program": "our DFT code", "energy_above_hull_meV_per_atom": 0, "magnetic_order": "none"}, "notes_on_the_results": {"notes": ["Charges from +1 to −1 were calculated, in a supercell of 80 atoms whose images lie 10.0 Å apart. There, at one mean-value k-point, away from Γ, VASP relaxed twelve defect structures with PBEsol, and then, with r²SCAN, the best at each charge that the defect held. A relaxation stops, often at its first step in the second functional, once it is predicted to gain under 4 meV more in the first or 8 meV in the second, and that gain is counted. One that runs out of steps may have up to 50 meV left. The size correction (after Kumagai and Oba) uses a static permittivity of 23 to 25 by axis. Of three sites it is on the one that is lowest at a charge of −1, by 0.26 and 0.46 eV in PBEsol. Its other charges were started only there, and on another site its levels may differ. Of the 16 sites that Hf has, only three were calculated.", "Aligned by the mean electrostatic potential, HSE06's valence-band top lies 0.46 eV below r²SCAN's, and its conduction-band bottom 0.25 eV above r²SCAN's, whose gap is 2.45 eV with the supercell's settings. These values leave out spin–orbit coupling, which hardly changes the ground state's gap. Unless it is said below, a deep level stays put while those edges move, so its depth changes by that edge's shift.", "It isn't known whether the defect can turn positive.", "At a charge of −1, it has 3 N at 1.93 to 2.04 Å and 2 O at 1.97 to 2.24 Å, where Hf had 3 N at 2.09 to 2.18 Å and 3 O at 2.13 to 2.21 Å (of which 1 O is now 2.81 Å away), and lies 0.3 Å off the site. At a charge of 0 the defect has the localised hole. 25% of its orbital is on one N, with 11% on another N nearby. The first N's 4 bonds to Hf, of 2.08 to 2.21 Å, lengthen by between 0.02 and 0.08 Å.", "The following capture's numbers are only for information, and aren't settled, since the energy of one of its two charges isn't. At a charge of 0 the defect can capture an electron from the conduction-band bottom, which frees 2.86 eV. The atoms then move, by 1.5 amu^½ Å in mass-weighted distance, and give 0.40 eV to phonons, so the emission peaks at 2.45 eV. Of that relaxation, 0.17 eV is the correction for the cell's size, mostly for the ions' polarisation beyond it. The motion and its forces are only those within the cell. By the forces that set off that motion, the phonons' mean energy is 54 meV, and so the Huang–Rhys factor is 7.5. That makes the band 0.35 eV wide at half its height in the cold, and 0.39 eV at 300 K. The two states' parabolas cross 3.7 eV up, which is the classical barrier to capture without light. Any error in HSE06's gap passes into these energies.", "A hole traps itself beside it by 0.31 eV, and in the perfect crystal by perhaps 0.23 eV, so the defect hardly binds it, and the energy and levels at a charge of 0 aren't counted.", "These numbers aren't settled, and are only for information. With the Fermi level at the valence-band top, the formation energy came out at 7.45 eV at a charge of +1 and 3.58 eV at 0. A localised carrier's energy is from an orbital of the distorted cell without it, and moves with its band edge from r²SCAN to HSE06. Counted from the valence-band top, the runs put the level (0/−1) at 0.31 eV.", "Only the nearest neighbours are listed, so longer bonds may be left out. HSE06 often makes so wide a gap too narrow, by a few tenths of an eV or, in the widest, by over 2 eV, so levels may lie further from one edge or both than is given, and one just inside the true gap may be missed. The edges' error also passes into the formation energies of charged states, and of those with a shallow or localised carrier.", "Another form of this crystal is 2 meV per atom lower, so this one may be unstable to a distortion that this supercell can't hold."]}, "run_times": {"this_property": ["Our DFT code, r²SCAN single point (40 atoms, 3×3×3 k-mesh): 23 s on 16 vCPUs (AMD EPYC).", "Our DFT code, HSE06 single point with band energies (40 atoms, 3×3×3 k-mesh, bands at 1 k-point): 13 min on 32 vCPUs (Intel Xeon).", "Our DFT code, r²SCAN single point with band energies (40 atoms, 48 k-points, bands at 4 k-points): 51 s on 16 vCPUs (AMD EPYC).", "Our DFT code, r²SCAN DFPT Γ-point phonons, permittivity and Born charges with their ground state (40 atoms, 3×3×3 k-mesh, further k-points of its own for the field's response): 11 min on 16 vCPUs (AMD EPYC).", "pydefect, finite-size charge corrections, 19 runs: 2 to 3 s each on 4 vCPUs, summing to 48 s.", "Its runs, timed or not, include those on the perfect crystal, and any on an element, but not those behind its hull of competing phases."]}}